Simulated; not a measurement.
{"formula": "BaLa2Sc2O7", "space_group": "P4_2/mnm", "property": "point defect", "of": {"defect": "F on O's site", "site": ["O", "8j", 0.305, 0.305, 0.2921]}, "method": {"name": "r²SCAN supercell at one k-point, searched from several starting structures in PBEsol, corrected for its size, and set against HSE06's band edges", "program": "VASP 6.6.1, with our DFT code for the band edges and the permittivity, and pydefect 0.10.1 for the correction", "known_error": "Twenty donors' levels were 0.15 eV from measured ones on average, but the seven deeper than 0.1 eV were 0.4 off and the worst 1.4; formation energies were 0.5 eV off for Schottky and Frenkel pairs, nearly all in halides, and a like calculation of neutral oxygen vacancies was 0.8 eV off."}, "notes": ["Charges from +1 to −1 were calculated, in a supercell of 192 atoms whose images lie 11.6 Å apart. There, at one mean-value k-point, away from Γ, VASP relaxed 13 defect structures with PBEsol, and then, with r²SCAN, the best at each charge that the defect held. A relaxation stops, often at its first step in the second functional, once it is predicted to gain under 4 meV more in the first or 8 meV in the second, and that gain is counted. One that runs out of steps may have up to 50 meV left. The size correction (after Kumagai and Oba) uses a static permittivity of 25. Of three sites it is on the one that is lowest at a charge of +1, by 0.16 and 0.27 eV in PBEsol. Its other charges were started only there, and on another site its levels may differ. Of the five sites that O has, only three were calculated.", "The remaining notes are on the crystal's structure and ground state.", "The gap in r²SCAN is typically 20 to 30% too narrow, by our tests."], "caution": "Some of these results are doubtful; see the notes after them.", "structure": {"cell": {"a": 5.824, "c": 20.663}, "sites": [["Ba", "4f", 0.2418, 0.2418, 0], ["La", "8j", 0.23, 0.23, 0.1836], ["Sc", "8j", 0.2443, 0.2443, 0.4007], ["O", "4e", 0, 0, 0.0942], ["O", "4e", 0, 0, 0.376], ["O", "4g", 0.2813, 0.7187, 0], ["O", "8h", 0, 0.5, 0.11], ["O", "8j", 0.305, 0.305, 0.2921]], "relaxed_in": "r²SCAN", "starting_structure": "a calculated one from the Materials Project"}, "values": {"host_band_gap_eV": 5.33, "stable_charges": [1, -1], "further_charges_may_be_stable": true, "transition_levels": [{"charges": "+1/-1", "above_valence_band_eV": 4.75, "below_conduction_band_eV": 0.58}], "formation_energy_with_fermi_level_at_valence_band_top_eV": {"+1": -3.74, "-1": 5.76}, "formation_energy_with_fermi_level_in_mid_gap_eV": -1.08, "growth_for_these_energies": {"favours_the_defect": "most", "chemical_potentials_from_elements_at_0_K_eV": {"F": -6.28, "O": -5.96}, "in_equilibrium_with": ["elemental Ba", "solid LaScO₃ from the Materials Project", "solid BaF₂ from the Materials Project"]}}, "ground_state": {"method": "r²SCAN", "program": "our DFT code", "energy_above_hull_meV_per_atom": 0, "magnetic_order": "none"}, "notes_on_the_results": {"notes": ["Aligned by the mean electrostatic potential, HSE06's valence-band top lies 0.69 eV below r²SCAN's, and its conduction-band bottom 0.38 eV above r²SCAN's, whose gap is 4.26 eV with the supercell's settings. Unless it is said below, a deep level stays put while those edges move, so its depth changes by that edge's shift.", "The level (+1/−1) is where those two charges cross, but the charge 0 may be stable between them, since the search for a trapped electron found only one that has at most a quarter of its orbital on any one atom, and whose depth this method can't give. Such a carrier can still be a small polaron that one atom shares with its neighbours. By r²SCAN or r²SCAN+rVV10, with the self-interaction taken out, most that we examined had over two thirds of their orbital on seven atoms. The charge of −1 may not be stable at all, since the state at a charge of 0 may lie lower.", "At a charge of +1, it has 1 Sc at 2.41 Å, 3 La at 2.43 to 2.65 Å and 3 O at 2.81 to 2.86 Å, where O had 1 Sc at 2.30 Å, 3 La at 2.33 to 2.53 Å and 3 O at 2.85 to 2.92 Å. At a charge of −1, it has 4 La at 2.43 to 2.52 Å and 5 O at 2.61 to 2.83 Å, where O had 1 Sc at 2.30 Å, 3 La at 2.33 to 2.53 Å and 1 O at 2.92 Å (of which 1 La is now 4.67 Å away and 1 Sc is now 3.71 Å away), and lies 2.2 Å off the site.", "Much of the conduction-band bottom lies on La, whose 4f levels r²SCAN misplaces, so the defect's levels are less sure than usual. At a charge of −1 the extra electrons spread widely from each of the search's usual starting structures that settled in PBEsol, whose conduction band lies too low. So four distorted starting structures were relaxed again at a k-point where that band lies 0.40 eV higher. The lowest structure that kept those electrons localised was relaxed in r²SCAN at the usual k-point, and kept them there too.", "These further numbers aren't settled. A state at a charge of 0 isn't counted, since a carrier might trap itself more deeply. If it is counted, then by r²SCAN's own states, at +1, 0 and −1, the metastable (+1/0) lies 0.36 eV below the conduction-band bottom. At a charge of 0 the search for a trapped electron found one that is bound by 0.61 eV, but only 23% of it lies on its leading atom. The distortion that traps the electron costs 1.06 eV, so that its light would peak at 3.65 eV.", "F₂ and O₂ are taken as no richer than at 1000 K and 1 bar, and all else is at 0 K. With the Fermi level less than 3.74 eV above the valence-band top its energy is below zero, so it would form until it had pushed the Fermi level back.", "At a charge of −1 it has moved so far that it is really an interstitial beside a vacancy. Only the nearest neighbours are listed, so longer bonds may be left out. HSE06 often makes so wide a gap too narrow, by a few tenths of an eV or, in the widest, by over 2 eV, so levels may lie further from one edge or both than is given, and one just inside the true gap may be missed. The edges' error also passes into the formation energies of charged states, and of those with a shallow or localised carrier."]}, "run_times": {"this_property": ["Our DFT code, r²SCAN single point (48 atoms, 16 k-points): 43 s on 4 vCPUs (Intel Xeon).", "Our DFT code, HSE06 single point with band energies (48 atoms, 16 k-points, bands at 2 k-points): 7.2 min on 32 vCPUs (Intel Xeon).", "Our DFT code, r²SCAN single point with band energies (48 atoms, 36 k-points, bands at 4 k-points): 24 s on 16 vCPUs (Intel Xeon).", "Our DFT code, r²SCAN DFPT Γ-point phonons, permittivity and Born charges with their ground state (48 atoms, 16 k-points, 16-point k-mesh for the field's response in a reduced basis): 25 min on 16 vCPUs (AMD EPYC).", "pydefect, finite-size charge corrections, 21 runs: 2 to 10 s each on 4 vCPUs, summing to 88 s.", "Its runs, timed or not, include those on the perfect crystal, and any on an element, but not those behind its hull of competing phases."]}}